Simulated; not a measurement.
{"formula": "Cr2Pd8Ge", "space_group": "Immm", "property": "electric field gradients and quadrupole couplings", "method": {"name": "r²SCAN", "program": "our DFT code", "known_error": "In our tests on 74 crystals, none a known magnet or with a U, 83 quadrupole couplings lay typically 10% from the measured ones, but small ones can be far off, and in four salts with nearly degenerate d orbitals Fe's Mössbauer splittings were mostly 1.6 to 3 times too large."}, "notes": ["The gradients are for atoms at rest. Vzz is the tensor's principal value of largest size. A coupling is the size of eQVzz/h, for the isotope's tabulated quadrupole moment Q (Stone, IAEA, INDC(NDS)-0833, 2021). A site's number counts its element's sites in the structure's order.", "The remaining notes are on the crystal's structure and ground state.", "r²SCAN puts the magnetic metals Cr, Fe and Co too low in energy beside many of their compounds, so one that has been made can seem unstable, most of all where that element is among its competing phases.", "A non-collinear magnetic order, of which none was calculated, may be lower.", "r²SCAN can give a metal moments that are too large, or that the real one lacks, and can choose the wrong order."], "caution": "Some of these results are doubtful; see the notes after them.", "values": {"sites": {"Cr": {"Vzz_1e21_V_per_m2": -0.7, "asymmetry": 0.16, "isotope": "53Cr", "quadrupole_coupling_size_MHz": 2.54, "highest_NQR_line_MHz": 1.27}, "Pd1": {"Vzz_1e21_V_per_m2": 2.19, "asymmetry": 0.73, "isotope": "105Pd", "quadrupole_coupling_size_MHz": 35.0, "highest_NQR_line_MHz": 9.67}, "Pd2": {"Vzz_1e21_V_per_m2": -2.34, "asymmetry": 0.29, "isotope": "105Pd", "quadrupole_coupling_size_MHz": 37.3, "highest_NQR_line_MHz": 11.0}, "Pd3": {"Vzz_1e21_V_per_m2": 3.14, "asymmetry": 0.25, "isotope": "105Pd", "quadrupole_coupling_size_MHz": 50.1, "highest_NQR_line_MHz": 14.9}, "Ge": {"Vzz_1e21_V_per_m2": 9.39, "asymmetry": 0.34, "isotope": "73Ge", "quadrupole_coupling_size_MHz": 44.5, "highest_NQR_line_MHz": 7.35}}}, "structure": {"cell": {"a": 4.443, "b": 5.695, "c": 13.286}, "sites": [["Cr", "4i", 0, 0, 0.1882], ["Pd", "4g", 0, 0.2429, 0], ["Pd", "4j", 0.5, 0, 0.3179], ["Pd", "8l", 0, 0.263, 0.3605], ["Ge", "2c", 0.5, 0.5, 0]], "relaxed_in": "r²SCAN", "starting_structure": "a calculated one from the Alexandria database"}, "ground_state": {"method": "r²SCAN", "program": "our DFT code", "energy_above_hull_meV_per_atom": 67, "magnetic_order": "antiferromagnetic"}, "notes_on_the_results": {"notes": ["At Cr, a coarser mesh of k-points changes the gradient by 14%.", "By Löwdin's projections, Cr's d orbitals hold 4.85 electrons, and dxy + dx²−y² − (dxz + dyz)/2 − dz² is −0.02, with z along the axis of Vzz. These counts move charge from anions to cations, so they compare only between sites with like neighbours, and to about 0.03 electron. A positive imbalance makes Vzz more positive, but uneven p orbitals, which aren't counted, often outweigh it.", "The gradient at Pd1, Pd2 and Pd3 is what is left of large parts that cancel. In our repeats of gradients over 0.3 × 10²¹ V/m² that passed our other checks, our DFT code's and VASP's sizes differed by over a quarter at 3 of 36 sites of Pd and 12 of 55 of Pt.", "At Pd1, Pd2, Pd3 and Ge, a coarser mesh of k-points may change the gradient by up to a quarter, or by 0.04 × 10²¹ V/m² where it is small.", "The gradients are those of the magnetic state, whose order, uneven filling of the orbitals or slight distortion can give a site a gradient or an asymmetry that the structure's symmetry forbids. Where it makes a site's atoms differ, the largest is given. Vzz runs from −0.70 to −0.65 at Cr, from −2.34 to −1.82 at Pd2, from +2.35 to +3.14 at Pd3 and from +9.06 to +9.39 at Ge. An NQR line leaves out the hyperfine field of that order, which would split it.", "The remaining notes are on the crystal's structure and ground state.", "In its magnetic order, a distortion shifts atoms by up to 0.01 Å, which is averaged out in the structure that is given."]}, "run_times": {"this_property": ["Our DFT code, r²SCAN single point with electric field gradients, 2 runs (44 atoms, spin-polarised): 5.7 min (144 k-points) and 5.9 min (108 k-points) on 16 vCPUs (AMD EPYC).", "Our DFT code, r²SCAN single point (44 atoms, 144 k-points, spin-polarised): 12 min on 16 vCPUs (AMD EPYC).", "Together these used 6.2 vCPU-hours."]}}